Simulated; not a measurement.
{"formula": "Sr2PtZn3Ge4", "space_group": "P-4m2", "property": "relaxed structure and formation energy", "method": {"name": "r²SCAN", "program": "dft", "known_error": "On alloys and other crystals with few anions or none in our tests, it missed measured formation enthalpies by 0.05 eV per atom and volumes by 1.5% on average. Its competing phases and elements may have used any of our builds. Put on one zero, their energies agreed within 0.13 meV per atom in nine of ten, but about one magnetic run in fifty ended in another state."}, "notes": ["A learned potential took the relaxation's first steps, and DFT finished it. No distortion of lower symmetry was looked for, except any that an order of spins or orbitals brings, so the crystal may be unstable against one.", "The values with spin–orbit coupling rest on a further run, with no atom moved. All the others leave it out.", "The hull is built from a list of measured and predicted phases of these elements, in the same method. Most of those were relaxed by a learned potential and then loosely by DFT, which in a few left the potential's cell as it was.", "In our tests the cohesive energies of 22 transition metals missed by 0.4 eV per atom on average, and a compound carries its elements' errors in proportion.", "The states at the Fermi level are averaged over about 0.1 eV.", "A label such as Zn1 counts that element's sites, in the structure's order.", "The formation energy is relative to fcc Sr (ferromagnetic in r²SCAN, unlike the real metal; the moments lower that metal by about 8 meV per Sr atom), fcc Pt, hcp Zn and diamond Ge.", "Our list of phases has no other structure of this formula, so none was compared."], "structure": {"cell": {"a": 4.391, "c": 10.409}, "sites": [["Sr", "2g", 0, 0.5, 0.2477], ["Pt", "1a", 0, 0, 0], ["Zn", "1b", 0.5, 0.5, 0], ["Zn", "2g", 0, 0.5, 0.6322], ["Ge", "1c", 0.5, 0.5, 0.5], ["Ge", "1d", 0, 0, 0.5], ["Ge", "2g", 0, 0.5, 0.8736]], "relaxed_in": "r²SCAN", "before_relaxation": {"source": "a calculated one from the Alexandria database", "space_group": "P-4m2", "cell": {"a": 4.404, "c": 10.631}, "sites": [["Sr", "2g", 0, 0.5, 0.2463], ["Pt", "1a", 0, 0, 0], ["Zn", "1b", 0.5, 0.5, 0], ["Zn", "2g", 0, 0.5, 0.6349], ["Ge", "1c", 0.5, 0.5, 0.5], ["Ge", "1d", 0, 0, 0.5], ["Ge", "2g", 0, 0.5, 0.8732]]}}, "values": {"formation_energy_eV_per_atom": -0.49, "energy_above_hull_meV_per_atom": 54, "cohesive_energy_eV_per_atom": 3.41, "band_gap_eV": 0.0, "states_at_fermi_level_per_eV_per_atom": 0.3, "unenhanced_sommerfeld_coefficient_mJ_per_K2_per_mol_of_atoms": 0.71, "density_g_per_cm3": 7.09, "volume_Å3_per_atom": 20.07, "magnetic_order": "none", "formation_energy_with_spin_orbit_eV_per_atom": -0.484, "band_gap_with_spin_orbit_eV": 0.0, "states_at_fermi_level_with_spin_orbit_per_eV_per_atom": 0.3, "dimensions_of_bonding": 3, "is_polar": false, "nearest_neighbours_Å": {"Zn–Ge": 2.51, "Pt–Ge": 2.56, "Sr–Zn": 3.35}, "neighbours": {"Sr": "6 Zn (4 at 3.35 and 2 at 3.39 Å), 8 Ge (4 at 3.35 and 4 at 3.42 Å) and 2 Pt at 3.39 Å [1 more Ge at 3.89 Å]", "Pt": "4 Ge at 2.56 Å, 4 Zn at 3.10 Å and 4 Sr at 3.39 Å", "Zn1": "4 Ge at 2.56 Å, 4 Pt at 3.10 Å and 4 Sr at 3.39 Å", "Zn2": "5 Ge (1 at 2.51 and 4 at 2.59 Å) and 4 Sr at 3.35 Å", "Ge1 and Ge2": "4 Zn at 2.59 Å, 4 Ge at 3.10 Å and 4 Sr at 3.42 Å [distorted cuboctahedron]", "Ge3": "3 Zn (1 at 2.51 and 2 at 2.56 Å), 2 Pt at 2.56 Å and 4 Sr at 3.35 Å [1 more Sr at 3.89 Å]"}, "lowest_mixture_of_other_formulas": [{"formula": "SrPtGe3", "space_group": "I4mm", "share_of_atoms": 0.333, "formation_energy_eV_per_atom": -0.657, "structure_is_from": "the Materials Project"}, {"formula": "SrZn2Ge2", "space_group": "I4/mmm", "share_of_atoms": 0.333, "formation_energy_eV_per_atom": -0.42, "structure_is_from": "the Materials Project"}, {"formula": "SrZnGe", "space_group": "P6_3/mmc", "share_of_atoms": 0.2, "formation_energy_eV_per_atom": -0.63, "structure_is_by_analogy": true}, {"formula": "PtZn3", "space_group": "I4/mmm", "share_of_atoms": 0.133, "formation_energy_eV_per_atom": -0.441, "structure_is_from": "the Materials Project"}], "energy_above_that_mixture_meV_per_atom": 54}, "notes_on_the_results": {"notes": ["No lower state came from starting with parallel spins."]}, "run_times": {"relaxation_and_ground_state": ["The learned potential PET-MAD, first guess at the structure, which DFT may not use (10 atoms): 12 s on 4 vCPUs (AMD EPYC).", "r²SCAN single point, 5 runs (10 atoms): from 22 s (192 k-points, light settings) to 46 s (432 k-points) on 4 vCPUs, summing to 2.8 min.", "r²SCAN relaxation, 2 runs (10 atoms): 11 s (196 k-points, 5 steps) and 21 s (432 k-points, 6 steps) on 16 vCPUs (AMD EPYC).", "r²SCAN single point with band energies (10 atoms, 256 k-points, bands at 115 k-points): 9 s on 16 vCPUs (AMD EPYC).", "r²SCAN single point with density of states (10 atoms, 147 k-points, 1,176-point k-mesh for the density of states): 14 s on 16 vCPUs (AMD EPYC).", "r²SCAN+SOC single point with density of states (10 atoms, 147 k-points, 1,176-point k-mesh for the density of states): 42 s on 16 vCPUs (AMD EPYC).", "Together these used 38 vCPU-minutes."]}}